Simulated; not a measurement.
{"formula": "C6H4BF3O2", "space_group": "P-1", "property": "Bader charges", "method": {"name": "r²SCAN+rVV10, with Bader's analysis of the density", "program": "our DFT code", "known_error": "In our tests on over 100 crystals, our DFT code's and VASP's mean charges of an element differed by 0.01 e in the median, and by about 0.3 e at most, in perchlorates, where our DFT code's match a calculation with all the electrons."}, "notes": ["Sites are numbered by element in the order of the structure's list, and are given only where an element's atoms differ by 0.05 e or more.", "A Bader charge is not an oxidation state: in a salt it's usually smaller, and in an alloy it also counts how the atoms share the space.", "Our own script averages the atoms' charges, and gives any maximum of the density on a bond between two like atoms of a non-metal or metalloid to those atoms.", "The remaining notes are on the crystal's structure and ground state.", "In a crystal of molecules, the gap in r²SCAN+rVV10 was typically 35 to 45% narrower than by G₀W₀ in our tests."], "values": {"mean_charges_e": {"C": 0.19, "H": 0.37, "B": 2.31, "O": -1.44, "F": -0.68}, "charges_of_unlike_sites_e": {"C1": 0.52, "C2": 0.56, "C3": 0.03, "C4": -0.57, "C5": 0.61, "C6": -0.01, "H1": 0.11, "H2": 0.65, "H3": 0.09, "H4": 0.64}, "mean_basin_volumes_Å3": {"C": 9.6, "H": 3.9, "B": 2.1, "O": 18.6, "F": 14.9}}, "structure": {"cell": {"a": 4.294, "b": 4.957, "c": 15.086, "alpha": 95.73, "beta": 91.25, "gamma": 94.22}, "sites": [["C", "2i", 0.106, 0.4052, 0.2446], ["C", "2i", 0.1246, 0.6421, 0.3905], ["C", "2i", 0.0869, 0.1828, 0.6362], ["C", "2i", 0.1026, 0.4222, 0.7863], ["C", "2i", 0.2221, 0.4344, 0.3317], ["C", "2i", 0.1954, 0.2157, 0.7241], ["H", "2i", 0.1606, 0.0237, 0.5886], ["H", "2i", 0.2398, 0.8542, 0.9146], ["H", "2i", 0.3603, 0.0791, 0.7459], ["H", "2i", 0.4754, 0.2576, 0.9691], ["B", "2i", 0.2411, 0.4477, 0.8837], ["O", "2i", 0.2712, 0.6837, 0.9397], ["O", "2i", 0.3495, 0.22, 0.9133], ["F", "2i", 0.2135, 0.2055, 0.1891], ["F", "2i", 0.2471, 0.672, 0.4735], ["F", "2i", 0.4323, 0.2715, 0.3582]], "relaxed_in": "r²SCAN+rVV10", "starting_structure": "a measured one from the Crystallography Open Database"}, "ground_state": {"method": "r²SCAN+rVV10", "program": "our DFT code", "energy_above_hull_meV_per_atom": 377, "magnetic_order": "none"}, "notes_on_the_results": {"notes": ["The remaining notes are on the crystal's structure and ground state.", "Its volume ends 6% smaller than in the measured structure from which it began. The calculation leaves out thermal and zero-point expansion.", "Another structure of this formula, in space group P2_1/c, made of separate C₆H₄BO₂F₃ molecules whose atoms are bonded differently, lies 24 meV per atom below the crystal."]}, "run_times": {"this_property": ["Our DFT code, r²SCAN+rVV10 single point with Bader charges (32 atoms, 140 k-points): 21 s on 16 vCPUs (Intel Xeon)."]}}